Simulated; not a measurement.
{"formula": "HgCr2S4", "space_group": "Fd-3m", "property": "electric field gradients and quadrupole couplings", "method": {"name": "r²SCAN", "program": "dft", "known_error": "In our tests on 74 crystals, none a known magnet or with a U, 83 quadrupole couplings lay typically 10% from the measured ones, but small ones can be far off, and in four salts with nearly degenerate d orbitals Fe's Mössbauer splittings were mostly 1.6 to 3 times too large."}, "notes": ["The gradients are for atoms at rest. Vzz is the tensor's principal value of largest size. A coupling is the size of eQVzz/h, for the isotope's tabulated quadrupole moment Q (Stone, IAEA, INDC(NDS)-0833, 2021).", "Spin–orbit coupling is left out, which can move the gradients at and beside Hg. In our tests it moved some heavy elements' by next to nothing, and Bi's in Bi₂Se₃ by over half.", "The gradients are those of the magnetic state, whose order, uneven filling of the orbitals or slight distortion can give a site a gradient or an asymmetry that the structure's symmetry forbids. Where it makes a site's atoms differ, the largest is given. An NQR line leaves out the hyperfine field of that order, which would split it.", "The remaining notes are on the crystal's structure and ground state.", "r²SCAN can choose the wrong magnetic order, or give one to a crystal that really has none."], "caution": "The crystal's structure or ground state is in some doubt; see the notes after the results.", "values": {"sites": {"Hg": {"Vzz_1e21_V_per_m2": 0.0}, "Cr": {"Vzz_1e21_V_per_m2": -1.31, "asymmetry": 0.0, "isotope": "53Cr", "quadrupole_coupling_size_MHz": 4.73, "highest_NQR_line_MHz": 2.37}, "S": {"Vzz_1e21_V_per_m2": 4.67, "asymmetry": 0.0, "Vzz_axis": "along ⟨111⟩ (towards a neighbouring Hg)", "isotope": "33S", "quadrupole_coupling_size_MHz": 7.84, "highest_NQR_line_MHz": 3.92}}}, "structure": {"origin_choice": 2, "cell": {"a": 10.295}, "sites": [["Hg", "8a", 0.125, 0.125, 0.125], ["Cr", "16d", 0.5, 0.5, 0.5], ["S", "32e", 0.2658, 0.2658, 0.2658]], "relaxed_in": "r²SCAN", "starting_structure": "a calculated one from the Materials Project"}, "ground_state": {"method": "r²SCAN", "program": "dft", "energy_above_hull_meV_per_atom": 0, "magnetic_order": "ferromagnetic"}, "notes_on_the_results": {"notes": ["Among the atoms of S, Vzz lies along 4 different directions.", "By Löwdin's projections, S's p orbital along the axis of Vzz holds 1.58 electrons, and the two across it 1.61 each on average. These counts move charge from anions to cations, so they compare only between sites with like neighbours, and to about 0.03 electron. In our tests an imbalance of under 0.2 electron followed the gradient poorly.", "The remaining notes are on the crystal's structure and ground state.", "The gap depends on the magnetic order: on the k-points of the final runs in r²SCAN, an order with opposed spins at +12.2 meV per Cr has a gap about 0.8 eV wider than the given order's.", "Without a U, the gap in r²SCAN of a compound with moments on an open d shell can be several times too narrow."]}, "run_times": {"this_property": ["r²SCAN single point with electric field gradients (14 atoms, 6×6×6 k-mesh, spin-polarised): 28 s on 4 vCPUs (AMD EPYC).", "r²SCAN single point (14 atoms, 6×6×6 k-mesh, spin-polarised): 28 s on 4 vCPUs (AMD EPYC).", "Together these used 3.7 vCPU-minutes."]}}